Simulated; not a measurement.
{"formula": "MnPSe3", "space_group": "C2/m", "property": "electric field gradients and quadrupole couplings", "method": {"name": "r²SCAN+rVV10", "program": "dft", "known_error": "In our tests on 74 crystals, none a known magnet or with a U, 83 quadrupole couplings lay typically 10% from the measured ones, but small ones can be far off, and in four salts with nearly degenerate d orbitals Fe's Mössbauer splittings were mostly 1.6 to 3 times too large."}, "notes": ["The gradients are for atoms at rest. Vzz is the tensor's principal value of largest size. A coupling is the size of eQVzz/h, for the isotope's tabulated quadrupole moment Q (Stone, IAEA, INDC(NDS)-0833, 2021). A site's number counts its element's sites in the structure's order.", "The gradients are those of the magnetic state, whose order, uneven filling of the orbitals or slight distortion can give a site a gradient or an asymmetry that the structure's symmetry forbids. Where it makes a site's atoms differ, the largest is given. An NQR line leaves out the hyperfine field of that order, which would split it.", "The remaining notes are on the crystal's structure and ground state.", "Without a U, the gap in r²SCAN+rVV10 of a compound with moments on an open d shell can be several times too narrow.", "r²SCAN+rVV10 can choose the wrong magnetic order, or give one to a crystal that really has none."], "values": {"sites": {"Mn": {"Vzz_1e21_V_per_m2": -1.13, "asymmetry": 0.06, "Vzz_axis": "at 51° to its shortest bond (to Se)", "isotope": "55Mn", "quadrupole_coupling_size_MHz": 9.01, "highest_NQR_line_MHz": 2.7}, "P": {"Vzz_1e21_V_per_m2": -0.35, "asymmetry": 0.07}, "Se1": {"Vzz_1e21_V_per_m2": 44.5, "asymmetry": 0.04}, "Se2": {"Vzz_1e21_V_per_m2": 44.6, "asymmetry": 0.05}}}, "structure": {"cell": {"a": 6.347, "b": 11.002, "c": 7.074, "beta": 107.01}, "sites": [["Mn", "4g", 0, 0.1673, 0], ["P", "4i", 0.4463, 0, 0.8356], ["Se", "4i", 0.2483, 0, 0.2501], ["Se", "8j", 0.2483, 0.3336, 0.2515]], "relaxed_in": "r²SCAN+rVV10", "starting_structure": "a calculated one from the Open Quantum Materials Database"}, "ground_state": {"method": "r²SCAN+rVV10", "program": "dft", "energy_above_hull_meV_per_atom": 0, "magnetic_order": "antiferromagnetic"}, "notes_on_the_results": {"notes": ["By Löwdin's projections, Mn's d orbitals hold 5.36 electrons, and dxy + dx²−y² − (dxz + dyz)/2 − dz² is −0.03, with z along the axis of Vzz. These counts move charge from anions to cations, so they compare only between sites with like neighbours, and to about 0.03 electron. A positive imbalance makes Vzz more positive, but uneven p orbitals, which aren't counted, often outweigh it."]}, "run_times": {"this_property": ["r²SCAN+rVV10 single point with electric field gradients (10 atoms, 180 k-points, spin-polarised): 31 s on 16 vCPUs (AMD EPYC).", "r²SCAN+rVV10 single point (10 atoms, 180 k-points, spin-polarised): 40 s on 16 vCPUs (AMD EPYC).", "Together these used 19 vCPU-minutes."]}}